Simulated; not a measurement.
{"material": "amorphous SiO₂/largely crystalline HfO₂ with an oxide layer of 75% In and 25% Lu", "family": "dipole layers between amorphous silica and largely crystalline hafnia", "design": {"dopant": "In", "codopant": "Lu", "share": 25}, "added_cations_1e14_per_cm2": {"In": 5.44, "Lu": 1.81}, "method": "Learned potentials made this structure. NEP89 quenched the two films, and PET-MAD relaxed them, and then, with every mass set to 25 u, melted the middle of the stack at 5000 K, held it at 3200 K for 4.5 ps, cooled it to 1400 K in 9 ps and then to 100 K, and relaxed it. r²SCAN at 500 eV (PAW, Γ point, dipole correction) then relaxed it for up to 12 steps, towards 0.12 eV/Å. Atoms tagged 0 stayed where the potentials put them, and those tagged 2 moved as one body. The undoped stacks' and crystalline oxides' values were calculated beforehand in the DFT code, with the same PAW files. A threshold shift is the vacuum step of a blank, which is the same stack with a layer of HfO₂, less this stack's.", "check_against_measurements": "This method missed its check: for six elements, differences between mean shifts were 0.32 V off, where 0.25 was allowed and predicting no change gives 0.44. That supports a large change's direction, and not its size. The other quantities are unchecked. No measured shift was compared for In. No measured shift was compared for Lu.", "limits": "There is no silicon channel, gate metal or fixed charge, and the layer was put at the interface by hand. The potentials have no explicit long-range electrostatics. PET-MAD's energies favour large dipoles more than r²SCAN's do, so it probably exaggerates differences between layers. The slab's free faces can set its gap. The melt's height is fixed by an assumed volume for each oxide, which the added thickness mostly repeats.", "note": "This is one small glass. Its step scatters from glass to glass by 0.6 to 1.2 V, depending on the layer, so only the mean of many is a prediction. A state's shares are as the DFT code divides it among the atoms, and another division would give other shares.", "zero_of_the_shifts": "The blank only adds HfO₂ to HfO₂, which should shift nothing, yet its vacuum step lies 0.26 ± 0.05 V from that of the stack with no layer, for an unknown cause. So the zero of these shifts is unsure by about that much, and those from the blank were mostly more negative than the measured ones. This layer's mean shift is negative from the blank and positive from the stack with no layer, so the calculation doesn't show which way it moves a threshold.", "threshold_shift_of_all_cells_V": {"mean": -0.205, "standard_error": 0.072, "cells": 127, "mean_from_the_stack_with_no_layer": 0.057}, "r2SCAN": {"vacuum_step_hafnia_less_silica_eV": -1.914, "slab_gap_eV": 2.613, "highest_filled_state_shares": {"O": 0.88, "Si": 0.02, "Hf": 0.0, "In": 0.0, "Lu": 0.1}, "lowest_empty_state_shares": {"O": 0.54, "Si": 0.03, "Hf": 0.03, "In": 0.39, "Lu": 0.01}, "threshold_shift_V": 0.946, "largest_force_left_eV_per_angstrom": 1.349, "dopants": {"In": {"effective_coordination_number": 4.24, "oxygen_bond_angstrom": 2.11, "share_of_its_oxygens_on_Si": 0.38, "share_of_its_oxygens_on_Hf": 0.57}, "Lu": {"effective_coordination_number": 4.25, "oxygen_bond_angstrom": 2.103, "share_of_its_oxygens_on_Si": 0.43, "share_of_its_oxygens_on_Hf": 0.43}}, "Si_O_Si_bridges": 43, "oxygens_on_one_Si": 10, "O_O_bonds": 0}, "structure_from_the_learned_potentials": {"cell_angstrom": [10.5, 10.5, 29.0], "elements": "O O O Si O O Si O O Si Si Si O O Si Si O Si O Si O Si Si Si O O Si O Si O O O Si Si O O Si O O Si O O Si O O O O O O O O O O Si O Si Si O O Si O O O O O O O O Si O O O O Hf Hf O O O O O O O O Hf Hf O O Hf O O O Hf O O O O Hf Hf O O O O Hf O Hf O O O Hf O Hf Hf O O O O O Hf Hf Hf O O O Hf Hf O O Hf O Hf O O O Hf O Hf O O O O Hf O Hf O In O In Lu Lu O O O In O O O In In O O O O O In", "tags": "01101111001111000100001000001101110101111011110100001100111001111000101021211221222121121211111111222211122221221211122112212211122222112112221111111111111111111111", "positions_angstrom": [[9.99, 1.163, 5.378], [7.199, 1.013, 11.002], [6.959, 1.768, 15.848], [6.334, 0.602, 7.168], [10.291, 8.036, 9.297], [7.89, 5.343, 12.826], [8.077, 3.962, 11.999], [0.575, 9.208, 11.457], [8.33, 4.993, 7.871], [7.31, 4.896, 9.135], [0.181, 1.541, 9.211], [4.619, 9.76, 11.66], [8.482, 9.306, 10.51], [0.706, 2.606, 10.26], [10.016, 8.405, 7.759], [2.273, 7.023, 6.988], [2.165, 5.665, 6.09], [5.661, 7.62, 9.834], [5.89, 4.426, 8.455], [10.462, 2.546, 6.168], [2.137, 4.033, 8.16], [7.879, 7.685, 5.945], [3.753, 5.822, 11.671], [8.198, 4.75, 6.254], [9.816, 9.944, 7.258], [5.176, 10.099, 6.616], [4.969, 8.501, 6.838], [7.59, 0.715, 6.15], [7.752, 0.482, 15.103], [6.899, 6.531, 9.528], [8.616, 7.689, 7.383], [4.403, 5.054, 12.959], [0.658, 3.775, 11.357], [9.822, 8.428, 10.798], [2.608, 6.528, 8.514], [7.711, 4.073, 10.416], [9.007, 10.452, 5.933], [1.721, 3.612, 12.55], [3.394, 4.783, 10.427], [7.924, 0.174, 9.869], [1.749, 0.806, 12.299], [3.49, 7.952, 6.394], [9.033, 6.472, 13.194], [9.426, 7.22, 11.788], [9.175, 1.096, 9.508], [6.964, 0.4, 13.657], [8.546, 9.016, 5.182], [9.656, 3.647, 12.02], [6.987, 0.029, 8.533], [0.841, 7.789, 7.038], [8.214, 6.169, 5.411], [1.482, 3.083, 5.807], [5.779, 9.066, 10.697], [6.545, 1.332, 12.416], [6.249, 7.796, 6.1], [5.566, 3.624, 7.056], [2.225, 5.145, 9.369], [4.492, 9.093, 13.084], [1.217, 0.316, 9.524], [2.477, 4.132, 6.575], [10.492, 2.224, 7.75], [7.058, 2.876, 12.693], [4.956, 0.93, 12.089], [3.236, 9.778, 10.798], [4.758, 6.814, 10.876], [5.664, 2.043, 7.368], [4.088, 3.887, 6.428], [4.992, 8.235, 8.427], [1.714, 10.314, 11.038], [6.736, 4.058, 6.007], [0.881, 5.077, 10.328], [9.41, 3.754, 5.824], [3.54, 0.48, 21.805], [8.556, 0.652, 19.655], [2.128, 5.737, 22.29], [2.816, 0.768, 15.038], [4.902, 9.432, 19.403], [8.749, 2.238, 23.769], [8.751, 9.234, 23.77], [1.646, 4.022, 18.311], [1.013, 0.487, 22.004], [6.264, 3.988, 22.005], [0.691, 9.238, 23.816], [6.316, 9.257, 17.675], [10.045, 0.486, 23.397], [7.253, 0.36, 18.288], [0.095, 9.302, 16.724], [2.129, 9.237, 22.29], [0.673, 2.218, 16.398], [8.75, 5.738, 23.772], [0.005, 7.796, 19.191], [8.412, 3.994, 19.656], [7.392, 4.223, 17.965], [7.451, 2.267, 20.267], [7.418, 5.794, 20.189], [7.829, 7.615, 17.821], [3.843, 7.493, 19.552], [4.187, 4.998, 14.962], [8.792, 7.481, 21.812], [3.499, 9.235, 23.763], [8.793, 0.482, 21.813], [0.69, 2.238, 23.817], [1.148, 9.246, 18.407], [2.342, 2.217, 20.123], [0.949, 5.993, 18.453], [6.265, 0.489, 22.004], [3.539, 3.984, 21.806], [1.011, 3.987, 22.002], [4.792, 7.487, 23.391], [9.828, 5.438, 19.47], [7.38, 9.238, 22.297], [2.127, 2.238, 22.289], [7.877, 9.182, 20.185], [5.938, 2.237, 23.818], [2.338, 5.793, 20.096], [4.783, 5.564, 19.627], [10.466, 0.235, 19.132], [4.792, 0.486, 23.39], [10.045, 3.986, 23.396], [0.951, 2.042, 18.328], [9.637, 2.552, 18.988], [1.014, 7.486, 22.003], [6.266, 7.488, 22.006], [3.452, 4.006, 19.32], [4.792, 3.987, 23.39], [5.939, 5.736, 23.818], [6.136, 5.1, 15.792], [5.835, 5.542, 17.781], [2.402, 7.547, 18.124], [7.379, 2.238, 22.296], [3.497, 2.235, 23.76], [3.499, 5.738, 23.761], [0.692, 5.736, 23.816], [10.044, 7.486, 23.396], [2.425, 9.248, 20.163], [8.64, 7.342, 19.682], [3.541, 7.483, 21.805], [4.378, 2.104, 18.526], [2.138, 4.828, 15.119], [8.79, 3.985, 21.813], [7.38, 5.738, 22.298], [5.939, 9.239, 23.818], [3.66, 0.499, 19.625], [3.717, 6.954, 15.061], [0.166, 4.272, 15.46], [7.535, 9.58, 15.951], [2.962, 2.119, 13.321], [1.741, 6.778, 14.031], [3.692, 9.097, 14.937], [9.304, 0.748, 14.811], [4.163, 4.532, 17.41], [0.002, 6.174, 16.688], [0.747, 0.188, 15.152], [10.351, 5.734, 13.8], [4.36, 2.903, 14.729], [2.34, 0.413, 18.064], [4.563, 1.634, 16.349], [9.136, 7.93, 16.147], [8.494, 7.487, 14.301], [2.486, 6.664, 12.149], [1.6, 8.826, 14.564], [5.202, 7.448, 17.932], [4.881, 10.071, 16.544], [7.826, 3.698, 15.867]]}, "structure_after_r2SCAN": {"cell_angstrom": [10.5, 10.5, 29.0], "elements": "O O O Si O O Si O O Si Si Si O O Si Si O Si O Si O Si Si Si O O Si O Si O O O Si Si O O Si O O Si O O Si O O O O O O O O O O Si O Si Si O O Si O O O O O O O O Si O O O O Hf Hf O O O O O O O O Hf Hf O O Hf O O O Hf O O O O Hf Hf O O O O Hf O Hf O O O Hf O Hf Hf O O O O O Hf Hf Hf O O O Hf Hf O O Hf O Hf O O O Hf O Hf O O O O Hf O Hf O In O In Lu Lu O O O In O O O In In O O O O O In", "tags": "01101111001111000100001000001101110101111011110100001100111001111000101021211221222121121211111111222211122221221211122112212211122222112112221111111111111111111111", "positions_angstrom": [[9.99, 1.163, 5.378], [7.097, 1.068, 10.965], [7.765, 2.126, 15.586], [6.334, 0.602, 7.168], [10.321, 8.108, 9.293], [7.82, 5.396, 12.783], [8.046, 4.02, 11.971], [0.556, 9.182, 11.507], [8.33, 4.993, 7.871], [7.31, 4.896, 9.135], [0.128, 1.589, 9.215], [4.607, 9.839, 11.547], [8.481, 9.403, 10.52], [0.69, 2.651, 10.252], [10.016, 8.405, 7.759], [2.273, 7.023, 6.988], [2.165, 5.665, 6.09], [5.677, 7.613, 9.808], [5.89, 4.426, 8.455], [10.462, 2.546, 6.168], [2.137, 4.033, 8.16], [7.879, 7.685, 5.945], [3.776, 5.781, 11.584], [8.198, 4.75, 6.254], [9.816, 9.944, 7.258], [5.176, 10.099, 6.616], [4.969, 8.501, 6.838], [7.59, 0.715, 6.15], [7.929, 0.702, 14.809], [6.927, 6.538, 9.51], [8.616, 7.689, 7.383], [4.296, 4.893, 12.868], [0.602, 3.841, 11.313], [9.785, 8.484, 10.752], [2.608, 6.528, 8.514], [7.706, 4.045, 10.395], [9.007, 10.452, 5.933], [1.64, 3.703, 12.537], [3.396, 4.737, 10.364], [7.894, 0.245, 9.858], [1.583, 0.883, 12.309], [3.49, 7.952, 6.394], [8.9, 6.602, 13.031], [9.34, 7.184, 11.577], [9.11, 1.222, 9.539], [6.754, 0.593, 13.655], [8.546, 9.016, 5.182], [9.622, 3.698, 12.036], [6.987, 0.029, 8.533], [0.841, 7.789, 7.038], [8.214, 6.169, 5.411], [1.482, 3.083, 5.807], [5.733, 9.104, 10.616], [6.452, 1.462, 12.351], [6.249, 7.796, 6.1], [5.566, 3.624, 7.056], [2.21, 5.152, 9.34], [4.672, 9.298, 13.007], [1.107, 0.326, 9.559], [2.477, 4.132, 6.575], [10.492, 2.224, 7.75], [6.983, 2.986, 12.671], [4.846, 1.16, 11.967], [3.168, 9.88, 10.813], [4.855, 6.763, 10.892], [5.664, 2.043, 7.368], [4.088, 3.887, 6.428], [4.992, 8.235, 8.427], [1.628, 10.358, 11.05], [6.736, 4.058, 6.007], [0.852, 5.124, 10.288], [9.41, 3.754, 5.824], [3.156, 0.989, 21.34], [8.281, 1.197, 19.187], [1.743, 6.245, 21.825], [2.727, 1.213, 14.68], [4.616, 9.912, 19.141], [8.364, 2.747, 23.305], [8.366, 9.743, 23.306], [1.463, 4.516, 17.859], [0.628, 0.996, 21.54], [5.879, 4.497, 21.54], [0.306, 9.746, 23.352], [6.205, 9.734, 17.504], [9.66, 0.995, 22.932], [6.877, 1.004, 17.93], [0.049, 9.541, 16.048], [1.744, 9.745, 21.826], [0.235, 2.8, 16.053], [8.365, 6.247, 23.307], [-0.324, 8.324, 18.548], [8.171, 4.46, 19.228], [7.134, 4.547, 17.556], [7.149, 2.793, 19.818], [7.066, 6.262, 19.639], [7.493, 7.815, 17.436], [3.526, 8.008, 19.139], [4.113, 5.324, 14.917], [8.407, 7.99, 21.348], [3.114, 9.743, 23.298], [8.408, 0.991, 21.349], [0.305, 2.746, 23.353], [0.884, 9.742, 17.779], [1.95, 2.682, 19.688], [0.695, 6.467, 18.081], [5.88, 0.998, 21.54], [3.154, 4.493, 21.342], [0.626, 4.495, 21.537], [4.407, 7.995, 22.927], [9.588, 5.969, 19.178], [6.996, 9.747, 21.833], [1.742, 2.747, 21.825], [7.539, 9.651, 19.568], [5.553, 2.746, 23.354], [2.023, 6.303, 19.679], [4.485, 6.144, 19.298], [10.121, 0.696, 18.431], [4.407, 0.995, 22.926], [9.66, 4.495, 22.931], [0.665, 2.525, 17.932], [9.462, 3.018, 18.792], [0.629, 7.995, 21.539], [5.88, 7.997, 21.542], [3.221, 4.516, 18.935], [4.407, 4.495, 22.926], [5.554, 6.245, 23.354], [6.085, 5.778, 15.551], [5.809, 6.18, 17.644], [2.126, 8.009, 17.664], [6.994, 2.747, 21.832], [3.112, 2.744, 23.296], [3.114, 6.247, 23.297], [0.307, 6.244, 23.352], [9.659, 7.995, 22.931], [2.046, 9.783, 19.666], [8.419, 7.791, 19.264], [3.156, 7.991, 21.341], [4.098, 2.611, 18.327], [2.133, 5.152, 14.932], [8.404, 4.494, 21.349], [6.995, 6.246, 21.834], [5.554, 9.748, 23.353], [3.345, 0.949, 19.298], [3.716, 7.223, 14.753], [0.204, 4.623, 15.16], [7.612, 9.945, 15.848], [3.162, 2.414, 12.989], [1.726, 7.036, 13.745], [3.818, 9.301, 14.818], [9.328, 0.653, 14.028], [4.111, 5.05, 17.111], [-0.308, 6.4, 16.329], [0.784, 0.288, 14.146], [10.272, 5.937, 13.62], [4.737, 3.166, 14.889], [2.137, 0.952, 17.542], [3.902, 1.899, 16.312], [8.949, 8.207, 15.828], [8.319, 7.722, 13.985], [2.526, 6.695, 11.957], [1.861, 9.065, 14.144], [4.915, 8.005, 17.567], [4.791, 10.532, 16.348], [6.71, 3.772, 15.558]]}, "run_times": ["melt and quench of 2 cells with the learned potential PET-MAD, 64 runs (164 atoms): 2,206 to 5,253 s each on 4 vCPUs (AMD EPYC, Intel Xeon).", "r²SCAN relaxation, 128 runs (164 atoms): 121 to 874 s each on 16 vCPUs (AMD EPYC, Intel Xeon).", "HSE06 single point, 4 runs (164 atoms): 380 to 559 s each on 16 vCPUs (AMD EPYC)."]}